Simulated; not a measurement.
{"formula": "MnCo2Al3", "space_group": "P4/mmm", "property": "surface energy and work function", "of": {"face": "(0 0 1)", "terminations": ["Al, with Co at 1.36 Å beneath it as cut", "Mn, with Al at 1.63 Å beneath it as cut"]}, "method": {"name": "r²SCAN on a slab", "program": "dft", "known_error": "In our r²SCAN tests on four faces of Fe and Ni, work functions were 0.25 to 1.0 eV too low, and Fe's mean surface energy matched measurement; other magnets' are untested."}, "notes": ["The slab was started in the crystal's magnetic order, and no other was tried at the face.", "The surface stress is rough: in our test on one face of a metal, it went from 0.8 to 1.9 N/m with the mesh and the thickness.", "The moments are sizes, for each element's outermost atoms, however deep those lie. Each is within a sphere whose radius is about 0.4 of its atom's shortest bond, so a change in that bond at the face changes the value by that alone.", "The cut breaks 48.7 Mn–Al (2.60 Å) bonds per nm², for the two new faces together.", "The slab's two sides differ, so its energy and stress are their means, and any pair of numbers is in the order of the terminations.", "The slab is bare and stoichiometric. A learned potential (PET-OMat) chose its cut and starting positions, from which r²SCAN relaxed it, with its middle held. A reconstruction may have been missed, and no other thickness was tried.", "The remaining notes are on the crystal's structure and ground state.", "r²SCAN puts the magnetic metals Cr, Fe and Co too low in energy beside many of their compounds, so one that has been made can seem unstable, most of all where that element is among its competing phases.", "r²SCAN can give a metal moments that are too large, or that the real one lacks, and can choose the wrong order."], "structure": {"cell": {"a": 2.865, "c": 8.795}, "sites": [["Mn", "1a", 0, 0, 0], ["Co", "2g", 0, 0, 0.3399], ["Al", "1d", 0.5, 0.5, 0.5], ["Al", "2h", 0.5, 0.5, 0.1857]], "relaxed_in": "r²SCAN", "starting_structure": "a calculated one from the Alexandria database", "slab": {"atoms": 12, "thickness_A": 17.6, "surface_cell": {"a": 2.87, "b": 2.87, "gamma": 90.0}}}, "values": {"mean_surface_energy_J_per_m2": 1.85, "work_function_eV": [3.61, 3.71], "mean_tensile_surface_stress_averaged_over_directions_N_per_m": 1.4, "outer_atoms_move_out_from_slab_middle_A": [{"Al": -0.03}, {"Mn": 0.1}], "moment_within_spheres_of_topmost_atoms_μB": [{"Co": 0.83, "Mn": 2.8}, {"Co": 0.58, "Mn": 3.83}], "their_moment_within_spheres_in_the_crystal_μB": [{"Co": 0.69, "Mn": 2.78}, {"Co": 0.69, "Mn": 2.78}]}, "ground_state": {"method": "r²SCAN", "program": "dft", "energy_above_hull_meV_per_atom": 15, "magnetic_order": "antiferromagnetic"}, "run_times": {"this_property": ["The learned potential PET-OMat, first guess at the structure, which DFT may not use (12 atoms): 10 s on 4 vCPUs (AMD EPYC).", "The learned potential PET-OMat, screening and relaxations of candidate slabs, 4 runs: from 25 s (at most 96 atoms, 1 face) to 1.7 min (at most 144 atoms, 3 faces) on 16 vCPUs, summing to 4.5 min.", "r²SCAN relaxation in a fixed cell, 5 runs (spin-polarised, cell with vacuum): from 34 s (12 atoms, 169 k-points, 4 steps) to 7.1 min (48 atoms, 39 k-points, 5 steps) on 16 vCPUs (Intel Xeon), summing to 16 min.", "r²SCAN single point, 8 runs (spin-polarised): from 27 s (12 atoms, 1,444 k-points) to 7.2 min (48 atoms, 76 k-points, cell with vacuum) on 16 vCPUs, summing to 24 min.", "Together these used 12 vCPU-hours.", "These runs were for 5 cuts of its faces together."]}}